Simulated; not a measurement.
{"formula": "Yb3Pt4", "space_group": "R-3", "property": "a calculation that gave no result", "of": {"calculation": "a calculation under pressure"}, "method": {"name": "a calculation under pressure, for the crystal as relaxed in r²SCAN", "program": "The DFT code for the ground state"}, "notes": ["The remaining notes are on the crystal's structure and ground state.", "r²SCAN binds trivalent Yb too weakly, by about 0.6 eV for each Yb atom beyond its usual error, and divalent YbCl₂ by 0.4, in our tests against measurement. It also puts Yb's filled 4f levels too high, which narrows the gap of a compound of divalent Yb or closes it.", "r²SCAN can give a metal moments that are too large, or that the real one lacks, and can choose the wrong order."], "caution": "The crystal's structure or ground state is in some doubt; see the notes after the results.", "structure": {"cell": {"a": 13.082, "c": 5.644}, "sites": [["Yb", "18f", 0.0443, 0.2107, 0.2362], ["Pt", "3a", 0, 0, 0], ["Pt", "3b", 0, 0, 0.5], ["Pt", "18f", 0.0543, 0.274, 0.719]], "relaxed_in": "r²SCAN", "starting_structure": "a measured one from the Crystallography Open Database"}, "ground_state": {"method": "r²SCAN", "program": "dft", "energy_above_hull_meV_per_atom": 65, "magnetic_order": "antiferromagnetic", "kind_of_order_is_decided_in_this_method": false}, "notes_on_the_results": {"notes": ["A strained cell's calculation didn't finish.", "The remaining notes are on the crystal's structure and ground state.", "The magnetic order is undecided, since the lowest states are too close to rank with confidence."]}, "run_times": {"this_calculation": ["r²SCAN relaxation in a fixed cell, with its SCF unconverged, 7 runs (28 atoms, 180 k-points, spin-polarised): 48 to 92 min each on 16 vCPUs, summing to 8.3 h.", "r²SCAN relaxation in a fixed cell, out of memory, 6 runs (28 atoms, 180 k-points, spin-polarised): 6 to 9 s each on 32 vCPUs, summing to 45 s.", "Together these used 133 vCPU-hours."]}}